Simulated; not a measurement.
{"formula": "La2TaIr4Ge3", "space_group": "P-4m2", "property": "relaxed structure and formation energy", "method": {"name": "r²SCAN", "program": "dft", "known_error": "On alloys and other crystals with few anions or none in our tests, it missed measured formation enthalpies by 0.05 eV per atom and volumes by 1.5% on average. Its competing phases and elements may have used any of our builds. Put on one zero, their energies agreed within 0.13 meV per atom in nine of ten, but about one magnetic run in fifty ended in another state."}, "notes": ["A learned potential took the relaxation's first steps, and DFT finished it. No distortion of lower symmetry was looked for, except any that an order of spins or orbitals brings, so the crystal may be unstable against one.", "The values with spin–orbit coupling rest on a further run, with no atom moved. All the others leave it out.", "The hull is built from a list of measured and predicted phases of these elements, in the same method. Most of those were relaxed by a learned potential and then loosely by DFT, which in a few left the potential's cell as it was.", "In our tests the cohesive energies of 22 transition metals missed by 0.4 eV per atom on average, and a compound carries its elements' errors in proportion.", "The states at the Fermi level are averaged over about 0.1 eV.", "A label such as Ir1 counts that element's sites, in the structure's order.", "Our list of phases has no other structure of this formula, so none was compared."], "values": {"formation_energy_eV_per_atom": -0.841, "energy_above_hull_meV_per_atom": 21, "cohesive_energy_eV_per_atom": 6.44, "band_gap_eV": 0.0, "states_at_fermi_level_per_eV_per_atom": 0.64, "unenhanced_sommerfeld_coefficient_mJ_per_K2_per_mol_of_atoms": 1.51, "density_g_per_cm3": 12.58, "volume_Å3_per_atom": 19.08, "magnetic_order": "none", "formation_energy_with_spin_orbit_eV_per_atom": -0.837, "band_gap_with_spin_orbit_eV": 0.0, "states_at_fermi_level_with_spin_orbit_per_eV_per_atom": 0.59, "dimensions_of_bonding": 3, "is_polar": false, "nearest_neighbours_Å": {"Ir–Ge": 2.51, "Ta–Ir": 2.57, "La–Ge": 3.24}, "neighbours": {"La": "6 Ge (4 at 3.24 and 2 at 3.46 Å), 8 Ir (4 at 3.26 and 4 at 3.33 Å) and 2 Ta at 3.46 Å [1 more Ge at 3.91 Å]", "Ta": "4 Ir at 2.57 Å, 4 Ge at 3.00 Å and 4 La at 3.46 Å [distorted cuboctahedron]", "Ir1 and Ir2": "4 Ge at 2.51 Å, 4 Ir at 3.00 Å and 4 La at 3.33 Å", "Ir3": "3 Ge (1 at 2.52 and 2 at 2.57 Å), 2 Ta at 2.57 Å and 4 La at 3.26 Å", "Ge1": "4 Ir at 2.57 Å, 4 Ta at 3.00 Å and 4 La at 3.46 Å [distorted cuboctahedron]", "Ge2": "5 Ir (4 at 2.51 and 1 at 2.52 Å) and 4 La at 3.24 Å"}, "lowest_mixture_of_other_formulas": [{"formula": "La3Ir4Ge4", "space_group": "Immm", "share_of_atoms": 0.55, "formation_energy_eV_per_atom": -0.922, "structure_is_by_analogy": true}, {"formula": "TaIr2", "space_group": "I4_1/amd", "share_of_atoms": 0.225, "formation_energy_eV_per_atom": -0.723, "structure_is_from": "our own calculations"}, {"formula": "La2IrGe3", "space_group": "P6/mmm", "share_of_atoms": 0.15, "formation_energy_eV_per_atom": -0.936, "structure_is_by_analogy": true}, {"formula": "TaIrGe", "space_group": "F-43m", "share_of_atoms": 0.075, "formation_energy_eV_per_atom": -0.703, "structure_is_from": "Alexandria"}], "energy_above_that_mixture_meV_per_atom": 21}, "structure": {"cell": {"a": 4.241, "c": 10.606}, "sites": [["La", "2g", 0, 0.5, 0.2573], ["Ta", "1a", 0, 0, 0], ["Ir", "1c", 0.5, 0.5, 0.5], ["Ir", "1d", 0, 0, 0.5], ["Ir", "2g", 0, 0.5, 0.8634], ["Ge", "1b", 0.5, 0.5, 0], ["Ge", "2g", 0, 0.5, 0.6261]], "relaxed_in": "r²SCAN", "before_relaxation": {"source": "a calculated one from the Alexandria database", "space_group": "P-4m2", "cell": {"a": 4.262, "c": 10.682}, "sites": [["La", "2g", 0, 0.5, 0.257], ["Ta", "1a", 0, 0, 0], ["Ir", "1c", 0.5, 0.5, 0.5], ["Ir", "1d", 0, 0, 0.5], ["Ir", "2g", 0, 0.5, 0.8628], ["Ge", "1b", 0.5, 0.5, 0], ["Ge", "2g", 0, 0.5, 0.627]]}}, "notes_on_the_results": {"notes": ["The formation energy is relative to double hcp La, bcc Ta, fcc Ir and diamond Ge.", "The relaxed crystal is itself among the listed phases, one from Alexandria.", "No lower state came from starting with parallel or opposed spins."]}, "run_times": {"relaxation_and_ground_state": ["The learned potential PET-MAD, first guess at the structure, which DFT may not use (10 atoms): 18 s on 4 vCPUs (AMD EPYC).", "r²SCAN single point, 8 runs (10 atoms): from 11 s (196 k-points, light settings) to 29 s (64 k-points, spin-polarised) on 4 vCPUs, summing to 2.8 min.", "r²SCAN single point, 3 runs (20 atoms, spin-polarised, light settings): from 20 s (100 k-points) to 36 s (128 k-points) on 16 vCPUs (AMD EPYC), summing to 80 s.", "r²SCAN relaxation (10 atoms, 196 k-points, 6 steps): 34 s on 4 vCPUs (AMD EPYC).", "r²SCAN single point with band energies (10 atoms, 256 k-points, bands at 115 k-points): 17 s on 16 vCPUs (AMD EPYC).", "r²SCAN single point with density of states (10 atoms, 147 k-points, 1,176-point k-mesh for the density of states): 29 s on 4 vCPUs (AMD EPYC).", "r²SCAN+SOC single point with density of states (10 atoms, 147 k-points, 1,176-point k-mesh for the density of states): 42 s on 16 vCPUs (AMD EPYC).", "Together these used 54 vCPU-minutes."]}}